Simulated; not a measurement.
{"formula": "GaSnI2Cl", "space_group": "Cmcm", "property": "orbital make-up of the electronic states", "method": {"name": "r²SCAN+rVV10, with Löwdin's projections of the states", "program": "our DFT code", "known_error": "In our tests on 61 crystals, our DFT code and VASP agreed within 0.05 eV on a centre and 1 point on a share nine times in ten, but another choice of orbitals often changes a share by 10 to 60% of itself, and typically moves a centre by 0.1 eV, or by 0.3 for an early metal's d and 0.7 for a metal's p."}, "notes": ["Our DFT code projects the states on free atoms' orbitals, made orthogonal by Löwdin's method, and our own script averages over energy, so counts and shares are approximate.", "A shell's centre is the mean energy of the middle 80% of its filled states, over all its element's atoms, and its marks are the means around their 10% and 90% points. Its count includes its share of the bonds, so a formally empty shell has one too.", "Energies are from the valence-band top, and states are counted down to −17 eV. A shell may have gaps between its marks, so its centre is a mean and needn't be a level. Weight in a distant band can pull a mark far out, and the centre too.", "The shares of the highest filled and the lowest empty state are means over any states that are degenerate with them. Those within 0.3 eV can differ, since a flatter band nearby can outweigh that state.", "The rest of the states lies in shells that aren't named, such as most elements' outer s, or in no orbital, as between the atoms.", "These states are calculated without spin–orbit coupling, which would split I 5p and Sn 5p.", "The remaining notes are on the crystal's structure and ground state.", "The gap of a halide in r²SCAN+rVV10 is typically 25 to 35% too narrow, by our tests.", "With spin–orbit coupling a gap in r²SCAN+rVV10 is usually too narrow, so it needn't be nearer the real one than the gap without."], "structure": {"cell": {"a": 4.466, "b": 14.562, "c": 10.443}, "sites": [["Ga", "4c", 0, 0.2838, 0.25], ["Sn", "4a", 0, 0, 0], ["I", "8f", 0, 0.3539, 0.5608], ["Cl", "4c", 0, 0.9189, 0.25]], "relaxed_in": "r²SCAN+rVV10", "starting_structure": "a calculated one from the Alexandria database"}, "values": {"filled_shells": {"Ga 4s": {"electrons_per_atom": 2.0, "centre_eV": -3.79, "lower_mark_eV": -5.4, "upper_mark_eV": -1.0}, "Ga 4p": {"electrons_per_atom": 0.9, "centre_eV": null, "lower_mark_eV": null, "upper_mark_eV": -1.4}, "Sn 5s": {"electrons_per_atom": 2.0, "centre_eV": -5.48, "lower_mark_eV": -8.0, "upper_mark_eV": -0.5}, "Sn 5p": {"electrons_per_atom": 1.6, "centre_eV": null, "lower_mark_eV": null, "upper_mark_eV": -2.1}, "I 5p": {"electrons_per_atom": 5.2, "centre_eV": -2.22, "lower_mark_eV": -4.3, "upper_mark_eV": -0.7}, "Cl 3p": {"electrons_per_atom": 5.4, "centre_eV": -3.48, "lower_mark_eV": -5.4, "upper_mark_eV": -1.9}}, "shares_within_0.3_eV_of_the_valence_band_top_percent": {"I 5p": 65, "Sn 5s": 24, "Cl 3p": 8, "Sn 5p": 1, "Ga 4p": 1, "the rest": 1}, "shares_within_0.3_eV_of_the_conduction_band_bottom_percent": {"Sn 5p": 54, "Ga 4p": 26, "I 5p": 4, "Cl 3p": 2, "the rest": 14}, "shares_of_the_highest_filled_state_percent": {"I 5p": 64, "Sn 5s": 26, "Cl 3p": 9, "the rest": 1}, "shares_of_the_lowest_empty_state_percent": {"Sn 5p": 53, "Ga 4p": 28, "Cl 3p": 2, "I 5p": 1, "the rest": 16}}, "ground_state": {"method": "r²SCAN+rVV10", "program": "our DFT code", "energy_above_hull_meV_per_atom": 95, "magnetic_order": "none"}, "notes_on_the_results": {"notes": ["Part of Ga 4p lies far down, among the s bands, which pull its lower mark down to −13.6 eV, and can pull its centre too, which comes out at −4.40 eV, so neither is given as a value.", "Part of Sn 5p lies far down, among the s bands, which pull its lower mark down to −12.8 eV, and can pull its centre too, which comes out at −4.28 eV, so neither is given as a value."]}, "run_times": {"this_property": ["Our DFT code, r²SCAN+rVV10 single point with density of states (10 atoms, 108 k-points, 1,014-point k-mesh for the density of states): 24 s on 16 vCPUs (AMD EPYC)."]}}